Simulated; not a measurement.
{"formula": "Ti4ZnN2", "space_group": "Cmcm", "property": "surface energy and work function", "of": {"face": "(0 1 0)", "termination": "half a plane of Ti, with Ti at 0.87 Å beneath it as cut"}, "method": {"name": "r²SCAN on a slab", "program": "dft", "known_error": "In our r²SCAN tests, work functions were 0.2 eV too low on average and up to 0.7 (37 faces of 16 crystals), and five elements' mean surface energies within 21% of measurement; compounds' are untested."}, "notes": ["The surface stress is rough: in our test on one face of a metal, it went from 0.8 to 1.9 N/m with the mesh and the thickness.", "The cut leaves half of one plane on each side, and a face that ends in a whole plane can have very different values.", "The cut breaks 36.2 Ti–Ti (2.89 to 3.22 Å), 18.1 Ti–Zn (2.54 to 2.93 Å) and 12.1 Ti–N (2.17 Å) bonds per nm², for the two new faces together.", "The slab is bare and stoichiometric. A learned potential (PET-OMat) chose its cut and starting positions, from which r²SCAN relaxed it. A reconstruction may have been missed, and no other thickness was tried."], "values": {"surface_energy_J_per_m2": 2.45, "work_function_eV": 3.04, "tensile_surface_stress_averaged_over_directions_N_per_m": 0.4, "outer_atoms_move_out_from_slab_middle_A": {"Ti": -0.34}}, "structure": {"cell": {"a": 3.081, "b": 10.35, "c": 10.769}, "sites": [["Ti", "4a", 0, 0, 0], ["Ti", "4c", 0, 0.4157, 0.25], ["Ti", "8f", 0, 0.2579, 0.6036], ["Zn", "4c", 0, 0.1111, 0.25], ["N", "8f", 0, 0.3663, 0.0603]], "relaxed_in": "r²SCAN", "starting_structure": "a calculated one from the Alexandria database", "slab": {"atoms": 56, "thickness_A": 10.3, "surface_cell": {"a": 6.16, "b": 10.77, "gamma": 90.0}}}, "ground_state": {"method": "r²SCAN", "program": "dft", "energy_above_hull_meV_per_atom": 16, "magnetic_order": "none"}, "notes_on_the_results": {"notes": ["Another cut of this face gives 2.66 J/m², as the mean of its two sides."]}, "run_times": {"this_property": ["The learned potential PET-OMat, first guess at the structure, which DFT may not use (14 atoms): 8 s on 4 vCPUs (AMD EPYC).", "The learned potential PET-OMat, screening and relaxations of candidate slabs, 3 runs (at most 112 atoms): from 37 s (1 face) to 4.4 min (13 faces) on 16 vCPUs, summing to 6.0 min.", "r²SCAN relaxation in a fixed cell (70 atoms, 24 k-points, cell with vacuum, 5 steps): 91 s on 16 vCPUs (AMD EPYC).", "r²SCAN relaxation in a fixed cell (14 atoms, 84 k-points, cell with vacuum, 6 steps): 1.9 min on 4 vCPUs (Intel Xeon 6975P-C).", "r²SCAN single point (70 atoms, 48 k-points, cell with vacuum): 5 s on one H100 GPU.", "r²SCAN single point, 3 runs (14 atoms): from 21 s (1,386 k-points) to 65 s (1,392 k-points) on 16 vCPUs, summing to 2.4 min.", "r²SCAN relaxation in a fixed cell, 2 runs (cell with vacuum): 47 s (56 atoms, 24 k-points, 6 steps) and 77 s (28 atoms, 48 k-points, 5 steps) on 16 vCPUs.", "r²SCAN single point, 4 runs: from 46 s (14 atoms, 1,404 k-points) to 92 s (28 atoms, 702 k-points) on 16 vCPUs (Intel Xeon), summing to 4.2 min.", "Together these used 4.4 vCPU-hours and 5 s of an H100.", "These runs were for 4 cuts of its faces together."]}}